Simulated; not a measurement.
{"formula": "CsCoNp2S4", "space_group": "Cmcm", "property": "magnetic ground state among collinear orders", "method": {"name": "r²SCAN", "program": "dft", "known_error": "On compounds of Ce, Yb and the actinides in our tests, it told rightly whether a magnet has a net moment or is an antiferromagnet in 29 of 41, and gave moments to 30 of 43 that have no magnetic order."}, "notes": ["The moments are spins alone, and a site's is that within a sphere whose radius is about 0.4 of its atom's shortest bond.", "A label such as S1 counts that element's sites, in the structure's order.", "The values with spin–orbit coupling rest on a further run, with no atom moved and the spins started along c. All the others leave it out. A small change in an actinide's spin doesn't show that the coupling matters little.", "A partly filled 5f shell has several states in r²SCAN, and a calculation can end in one that is up to 0.1 eV per atom above the lowest, with another gap and another ranking of the magnetic orders. In our tests, r²SCAN's volumes for metals with moments on uranium, plutonium or americium ran from 6% too small to 15% too large.", "The moments on neptunium are the spins alone, without the orbital moment, which opposes the spin and is usually as large or larger. The real moments on neptunium, and their order, may be quite different, and in many such metals they vanish.", "The fillings of the 5f orbitals in these states weren't compared, so some of the difference between them may not be a coupling of the spins.", "Plain r²SCAN's moments in the antiferromagnetic metals that we tested were about right where the measured ones are large, but 1 to 2 μB too high where those are about 2 μB or less. Plain r²SCAN also gives moments, small or large, to many metals that have no magnetic order.", "DFT can miss strong correlation in the 5f bands of neptunium, so the real states at the Fermi level may be quite different.", "Without a U, r²SCAN can turn an insulating sulfide or selenide with moments into a metal, as r²SCAN did GaV₄S₈ in our tests, though most such metals had no gap in HSE06 either.", "r²SCAN puts the magnetic metals Cr, Fe and Co too low in energy beside many of their compounds, so this crystal's energy above the hull may be too high."], "caution": "Some of these results are doubtful; see the notes after them.", "values": {"magnetic_order": "antiferromagnetic", "kind_of_order_is_decided_in_this_method": true, "net_moment_μB_per_formula_unit": 0.0, "site_moments_μB": {"Co": [1.82, -1.82], "Np": [3.61, -3.61], "S1": [0.05, -0.05], "S2": [0.08, -0.08]}, "with_spin_orbit": {"sizes_of_spin_moments_μB": {"Co": 1.81, "Np": 3.46}}, "without_it_on_the_same_k_points": {"sizes_of_spin_moments_μB": {"Co": 1.82, "Np": 3.62}}, "list_of_orders": [{"order": "the ground state's order (spins opposed in all of the Co–Np pairs at 3.40 Å, none of the Np–Np pairs at 4.16 Å, all at 4.21 Å, none of the Co–Np pairs at 5.14 Å and none of the Np–Np pairs at 5.81 Å)", "energy_meV_per_magnetic_atom": -56}, {"order": "spins opposed in all of the Co–Np pairs at 3.40 Å, all of the Np–Np pairs at 4.16 Å, all at 4.21 Å, none of the Co–Np pairs at 5.14 Å and all of the Np–Np pairs at 5.81 Å", "energy_meV_per_magnetic_atom": -45}, {"order": "spins opposed in half of the Co–Np pairs at 3.40 Å, none of the Np–Np pairs at 4.16 Å, half at 4.21 Å, none of the Co–Np pairs at 5.14 Å and all of the Np–Np pairs at 5.81 Å", "energy_meV_per_magnetic_atom": -35}, {"order": "parallel spins", "energy_meV_per_magnetic_atom": 0}, {"order": "Co opposed to Np (spins opposed in all of the Co–Np pairs at 3.40 Å, none of the Np–Np pairs at 4.16 Å, none at 4.21 Å, all of the Co–Np pairs at 5.14 Å and none of the Np–Np pairs at 5.81 Å)", "energy_meV_per_magnetic_atom": 89}]}, "structure": {"cell": {"a": 4.058, "b": 14.386, "c": 13.892}, "sites": [["Cs", "4c", 0, 0.1035, 0.25], ["Co", "4c", 0, 0.8345, 0.25], ["Np", "8f", 0, 0.366, 0.0565], ["S", "4a", 0, 0, 0], ["S", "4c", 0, 0.4123, 0.25], ["S", "8f", 0, 0.2559, 0.6108]], "relaxed_in": "r²SCAN", "starting_structure": "a calculated one from the Alexandria database"}, "ground_state": {"method": "r²SCAN", "program": "dft", "energy_above_hull_meV_per_atom": 52}, "notes_on_the_results": {"notes": ["By their coarse meshes of k-points, the list's energies can be several meV off.", "Spins are opposed in all of the Co–Np pairs at 3.40 Å and in none of the Co–Co pairs at 4.06 Å. The spins form alternating (100) layers, 2.0 Å apart. The pairs that S bridges at over 140° are Co–S–Np at 5.14 Å (180°), all parallel; and Np–S–Np at 5.38 Å (152°) and 5.81 Å (180°), all parallel.", "This is the lowest state found from 36 collinear starts. The list's distances and energies, per Co or Np atom, are from rougher runs with fewer k-points, on one structure close to the final one. With the two compared states relaxed and with the full k-points, this state lies 26 meV per Co or Np atom below parallel spins. The list leaves out further states, from −34 up."]}}